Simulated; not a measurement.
{"formula": "SrRh(BO3)2", "space_group": "R-3", "property": "relaxed structure and formation energy", "method": {"name": "r²SCAN", "program": "dft", "known_error": "On oxides and halides in our tests, it missed measured formation enthalpies by 0.07 eV per atom and volumes by 1% on average. Its competing phases and elements may have used any of our builds. Put on one zero, their energies agreed within 0.13 meV per atom in nine of ten, but about one magnetic run in fifty ended in another state."}, "notes": ["A learned potential took the relaxation's first steps, and DFT finished it. No distortion of lower symmetry was looked for, except any that an order of spins or orbitals brings, so the crystal may be unstable against one.", "The hull is built from a list of measured and predicted phases of these elements, in the same method. Most of those were relaxed by a learned potential and then loosely by DFT, which in a few left the potential's cell as it was.", "In our tests the cohesive energies of 22 transition metals missed by 0.4 eV per atom on average, and a compound carries its elements' errors in proportion.", "The states at the Fermi level are averaged over about 0.1 eV.", "The formation energy is relative to fcc Sr (ferromagnetic in r²SCAN, unlike the real metal; the moments lower that metal by about 8 meV per Sr atom), fcc Rh, α-rhombohedral B and O₂ molecules.", "Our list of phases has no other structure of this formula, so none was compared.", "Without a U, r²SCAN can turn an insulating oxide or halide with moments into a metal.", "The calculation leaves out spin–orbit coupling, which is strong on Rh, and can change or remove the moments, and with them the order and any gap.", "r²SCAN can give a metal moments that are too large, or that the real one lacks, and can choose the wrong order."], "caution": "Some of these results are doubtful; see the notes after them.", "values": {"formation_energy_eV_per_atom": -2.245, "energy_above_hull_meV_per_atom": 88, "cohesive_energy_eV_per_atom": 5.91, "band_gap_eV": 0.0, "states_at_fermi_level_per_eV_per_atom": 0.33, "unenhanced_sommerfeld_coefficient_mJ_per_K2_per_mol_of_atoms": 0.78, "density_g_per_cm3": 4.5, "volume_Å3_per_atom": 11.38, "magnetic_order": "ferromagnetic", "kind_of_order_is_decided_in_this_method": false, "net_moment_μB_per_formula_unit": 1.0, "dimensions_of_bonding": 3, "is_polar": false, "nearest_neighbours_Å": {"B–O": 1.38, "Rh–O": 1.99, "Sr–O": 2.51}, "neighbours": {"Sr": "6 O at 2.51 Å [SrO₆ octahedron, angles 82 to 98°; 6 more O at 3.39 Å]", "Rh": "6 O at 1.99 Å [RhO₆ octahedron]", "B": "3 O at 1.38 Å", "O": "1 B at 1.38 Å, 1 Rh at 1.99 Å (B–O–Rh 125°) and 1 Sr at 2.51 Å"}, "shortest_distances_of_other_pairs_Å": {"Sr–Rh": 3.95}, "lowest_mixture_of_other_formulas": [{"formula": "SrB2O4", "space_group": "P2_1/c", "share_of_atoms": 0.7, "formation_energy_eV_per_atom": -2.923, "structure_is_by_analogy": true}, {"formula": "RhO2", "space_group": "P4_2/mnm", "share_of_atoms": 0.3, "formation_energy_eV_per_atom": -0.956, "structure_is_from": "the Materials Project"}], "energy_above_that_mixture_meV_per_atom": 88}, "structure": {"cell": {"a": 4.868, "c": 16.628}, "sites": [["Sr", "3a", 0, 0, 0], ["Rh", "3b", 0, 0, 0.5], ["B", "6c", 0, 0, 0.2306], ["O", "18f", 0.0326, 0.4074, 0.902]], "relaxed_in": "r²SCAN", "before_relaxation": {"source": "a calculated one from the Alexandria database", "space_group": "R-3", "cell": {"a": 4.938, "c": 16.745}, "sites": [["Sr", "3a", 0, 0, 0], ["Rh", "3b", 0, 0, 0.5], ["B", "6c", 0, 0, 0.2308], ["O", "18f", 0.0341, 0.4106, 0.9025]]}}, "notes_on_the_results": {"notes": ["Through its 6 O, Sr shares corners with 6 Rh and 6 B. Through its 6 O, Rh shares corners with 6 Sr and 6 B. Through its 3 O, B shares corners with 3 Sr and 3 Rh.", "The SrB₂O₄ in the mixture lies 7 meV per atom below a measured form, which is in space group Pbcn (COD 2004652).", "The magnetic order is undecided, since the lowest states are too close to rank with confidence.", "The Rh ions lie on a symmetry axis and, by a rough count from the net moment, may have their d level partly filled. Uniform strains that split it led to no clearly lower state, but no run started from a Jahn–Teller distortion that alternates from ion to ion. So r²SCAN could have missed a gap that needs such a distortion, or an order of the orbitals or charges."]}, "run_times": {"relaxation_and_ground_state": ["The learned potential PET-MAD, first guess at the structure, which DFT may not use (10 atoms): 14 s on 4 vCPUs (AMD EPYC).", "r²SCAN single point, 6 runs (10 atoms): from 7 s (81 k-points, spin-polarised) to 12 s (288 k-points, spin-polarised, light settings) on 4 vCPUs (AMD EPYC), summing to 57 s.", "r²SCAN single point, 6 runs (spin-polarised): from 7 s (20 atoms, 121 k-points, light settings) to 12 s (10 atoms, 800 k-points) on 16 vCPUs (AMD EPYC), summing to 60 s.", "r²SCAN relaxation, 3 runs (10 atoms, spin-polarised): from 12 s (432 k-points, 6 steps) to 54 s (360 k-points, 9 steps) on 16 vCPUs (AMD EPYC), summing to 93 s.", "r²SCAN single point with band energies, 3 runs (10 atoms, 800 k-points, spin-polarised): from 13 s (bands at 29 k-points) to 17 s (bands at 15 k-points) on 16 vCPUs (AMD EPYC), summing to 46 s.", "Together these used 58 vCPU-minutes."]}}